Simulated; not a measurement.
{"material": "amorphous Fe₅₅Co₂₂B₁₃Mo₁₀", "nominal_atomic_percent": {"B": 13.0, "Co": 22.0, "Fe": 55.0, "Mo": 10.0}, "how_its_cells_were_made": "The learned potential PET-OMat-S 1.0 cooled 4 melts of about 100 atoms (starting temperature 2900 to 3400 K) at 80 to 93 K/ps, with its pressure corrected to DFT's, to 45% of their starting temperature, and then to 300 K in a few ps. VASP, in r²SCAN at one k-point, with collinear spin from a ferromagnetic start, then relaxed each glass's atoms and volume at 0 K. So fast a quench leaves more disorder than a real glass has, and the composition may really crystallise or unmix.", "cell": "Number 4 of 4. One cell's values scatter about the glass's.", "atoms_in_the_cell": {"B": 13, "Co": 23, "Fe": 56, "Mo": 10}, "structure": {"method": "A learned potential's quench, relaxed in r²SCAN by VASP.", "cubic_cell_side_angstrom": 10.475, "positions_angstrom": {"B": [[9.47, 3.61, 2.63], [9.24, 0.84, 1.05], [9.77, 5.6, 9.32], [0.75, 3.49, 6.12], [4.41, 4.97, 10.23], [5.61, 3.41, 7.12], [2.55, 0.02, 9.89], [3.87, 8.22, 4.14], [5.41, 0.39, 5.49], [7.12, 10.29, 5.82], [1.07, 10.06, 4.93], [6.12, 8.93, 9.61], [5.56, 5.18, 6.51]], "Co": [[4.23, 1.82, 6.38], [6.37, 3.67, 2.78], [9.52, 2.63, 7.03], [10.1, 9.13, 1.74], [8.18, 6.85, 5.1], [5.66, 6.92, 10.36], [9.67, 7.32, 0.26], [9.33, 1.69, 9.62], [7.58, 9.01, 4.25], [6.71, 1.04, 4.04], [1.98, 7.99, 5.4], [8.38, 8.73, 6.52], [0.39, 4.98, 7.64], [8.56, 1.84, 2.71], [3.8, 8.08, 1.79], [8.03, 3.09, 4.57], [9.74, 4.79, 5.56], [3.84, 8.35, 7.32], [4.26, 3.02, 1.2], [8.75, 7.44, 2.67], [0.41, 3.6, 9.61], [8.6, 4.01, 8.93], [1.19, 1.29, 6.1]], "Fe": [[6.23, 4.1, 0.28], [4.84, 5.55, 1.8], [9.96, 8.88, 4.3], [0.18, 9.69, 6.82], [1.73, 8.76, 0.34], [8.3, 3.14, 0.76], [2.21, 2.48, 2.4], [5.5, 3.47, 5.04], [0.12, 0.59, 3.01], [1.95, 2.85, 7.64], [9.76, 9.7, 9.85], [7.38, 5.77, 1.61], [5.63, 8.64, 5.39], [10.44, 7.13, 6.16], [2.85, 6.52, 3.37], [0.92, 4.55, 3.1], [2.34, 2.16, 10.19], [7.41, 0.17, 10.17], [6.91, 1.82, 6.34], [4.49, 1.96, 3.46], [7.58, 8.27, 0.69], [4.3, 6.11, 8.29], [10.17, 7.62, 8.4], [4.18, 6.55, 5.5], [5.59, 9.47, 1.07], [3.75, 4.36, 3.54], [7.84, 6.13, 9.77], [4.86, 9.99, 3.45], [6.27, 4.9, 8.54], [7.95, 10.07, 2.28], [6.17, 5.65, 4.36], [0.9, 0.5, 0.72], [0.81, 0.89, 8.63], [4.74, 0.78, 9.87], [3.18, 0.53, 7.98], [2.13, 6.62, 7.42], [1.75, 5.32, 5.34], [3.41, 9.94, 5.64], [2.56, 4.67, 9.06], [2.44, 0.87, 4.02], [1.77, 8.9, 8.43], [3.25, 6.76, 0.0], [0.01, 2.73, 4.3], [9.86, 5.07, 1.06], [3.62, 4.37, 6.68], [8.57, 0.37, 7.75], [7.53, 4.26, 6.52], [8.59, 5.13, 3.56], [0.15, 2.63, 1.34], [7.96, 8.51, 8.78], [0.2, 6.68, 3.87], [1.1, 6.27, 9.8], [2.55, 2.98, 5.01], [8.58, 6.16, 7.45], [1.07, 6.87, 1.7], [4.03, 8.9, 9.66]], "Mo": [[9.12, 0.62, 5.11], [2.32, 4.64, 1.06], [6.83, 2.23, 8.76], [6.25, 7.25, 7.32], [1.96, 9.05, 3.09], [3.39, 0.31, 1.51], [4.39, 3.06, 8.95], [6.2, 1.41, 1.52], [5.81, 10.16, 7.68], [5.96, 7.69, 2.83]]}}, "density": {"method": "The volume that VASP's r²SCAN gave after the learned potential's quench.", "known_error": "Against 31 measured amorphous metals it was 3% high on average, and its root-mean-square error in a change was 9%.", "g_per_cm3": 8.07}}